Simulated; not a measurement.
{"formula": "CoIr", "space_group": "P-6m2", "property": "orbital make-up of the electronic states", "method": {"name": "r²SCAN, with Löwdin's projections of the states", "program": "our DFT code", "known_error": "In our tests on 61 crystals, our DFT code and VASP agreed within 0.05 eV on a centre and 1 point on a share nine times in ten, but another choice of orbitals often changes a share by 10 to 60% of itself, and typically moves a centre by 0.1 eV, or by 0.3 for an early metal's d and 0.7 for a metal's p."}, "notes": ["Our DFT code projects the states on free atoms' orbitals, made orthogonal by Löwdin's method, and our own script averages over energy, so counts and shares are approximate.", "A shell's centre is the mean energy of the middle 80% of its filled states, over all its element's atoms, and its marks are the means around their 10% and 90% points. Its count includes its share of the bonds, so a formally empty shell has one too.", "Energies are from the Fermi level, and states are counted down to −12 eV. A shell may have gaps between its marks, so its centre is a mean and needn't be a level. Weight in a distant band can pull a mark far out, and the centre too.", "Densities of states are of both spins, and are converged to about 5%, except beside narrow peaks and in dips. Those at the Fermi level are averaged over about 0.1 eV, so beside a steep edge they take in its tail.", "The rest of the states lies in shells that aren't named, such as most elements' outer s, or in no orbital, as between the atoms. Most metals' empty p shells aren't projected on, so their neighbours' counts and shares take in part of that weight.", "These states are calculated without spin–orbit coupling, which would split Ir 5d.", "The remaining notes are on the crystal's structure and ground state.", "r²SCAN puts the magnetic metals Cr, Fe and Co too low in energy beside many of their compounds, so one that has been made can seem unstable, most of all where that element is among its competing phases.", "r²SCAN can give a metal moments that are too large, or that the real one lacks, and can choose the wrong order."], "structure": {"cell": {"a": 2.668, "c": 4.183}, "sites": [["Co", "1a", 0, 0, 0], ["Ir", "1d", "1/3", "2/3", 0.5]], "relaxed_in": "r²SCAN", "starting_structure": "a calculated one from the Materials Project"}, "values": {"filled_shells": {"Co 3d": {"electrons_per_atom": 7.6, "centre_eV": -2.74, "lower_mark_eV": -5.0, "upper_mark_eV": -0.7}, "Ir 5d": {"electrons_per_atom": 8.0, "centre_eV": -3.61, "lower_mark_eV": -6.3, "upper_mark_eV": -0.8}}, "states_at_the_fermi_level_per_eV_per_atom": 0.72, "mean_states_per_eV_per_atom_in_ranges_from_the_fermi_level": {"−1.5 to 0 eV": 1.34, "−0.3 to 0 eV": 0.96, "0 to 0.3 eV": 0.72, "0 to 1.5 eV": 0.97}, "shares_at_the_fermi_level_percent": {"Co 3d": 57, "Ir 5d": 35, "the rest": 8}, "states_at_the_fermi_level_per_eV_per_atom_of_its_element": {"Co 3d": 0.82, "Ir 5d": 0.5}}, "ground_state": {"method": "r²SCAN", "program": "our DFT code", "energy_above_hull_meV_per_atom": 11, "magnetic_order": "ferromagnetic"}, "notes_on_the_results": {"notes": ["Within 1.5 eV of the Fermi level the density of states, per eV and atom and averaged over about 0.1 eV, is highest (2.13) at −0.90 eV. Within 1.5 eV of the Fermi level it is lowest (0.71) at +0.05 eV."]}, "run_times": {"this_property": ["Our DFT code, r²SCAN single point with density of states (2 atoms, 2,025 k-points, 12,544-point k-mesh for the density of states, spin-polarised): 33 s on 4 vCPUs (AMD EPYC)."]}}